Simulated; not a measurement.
{"reaction": "Hf(NMe2)4(py) → Hf(NMe2)4 + pyridine", "what": "Loss of py from tetrakis(dimethylamido)(pyridine)hafnium as a neutral molecule, in the gas", "ligands": {"NMe2": "dimethylamido", "py": "pyridine"}, "about": "Each species is calculated as one uncharged molecule in vacuum, in its lowest form found, whatever its form in a real solid, liquid or vapour. Molecules are chosen to fill series, and some have never been made.", "series": ["Loss of py from M(NMe2)4(py) as a neutral molecule, in the gas", "Loss of L from Hf(NMe2)4L as a neutral molecule, in the gas", "Loss of py from Hf(py)Z4 as a neutral molecule, in the gas"], "method": {"program": "The DFT code, in Gaussian basis sets, with all electrons and scalar relativity (X2C).", "structures": "Shapes, conformers and spins were searched with the learned potential OrbMol-v2. The lowest few of each spin were then relaxed in PBE0-D3(BJ), which also gave the harmonic vibrations. That used x2c-TZVPPall on C and H, and the energies' basis on other atoms.", "energies": "Single points on those structures, each with a search for lower electronic states, in x2c-TZVPPall (quadruple zeta from K on) with added diffuse functions, and with no counterpoise correction. Open shells are unrestricted, and so is a singlet where that lowers it. Each species has the spin that is lowest in ωB97M-V, which is the main method. ωB97M(2) is a double hybrid.", "thermal_terms": "An ideal gas at 1 bar, of rigid rotors with PBE0-D3(BJ)'s unscaled harmonic vibrations. The entropy of modes under about 100 cm⁻¹ is damped by Grimme's formula. Only one conformer counts, so entropies and free energies of floppy molecules are rough. All the methods share these terms, and the spin–orbit shift.", "charges_and_bond_orders": "Intrinsic charges and spin populations come from the DFT code's own form of intrinsic atomic orbitals, and bond orders are Wiberg–Mayer indices in similar orbitals.", "spin_orbit_coupling": "Its shift is that of self-consistent two-component PBE0, in a triple-zeta basis with spin–orbit core potentials on heavy atoms. A light degenerate radical has its first-order lowering instead, and a free F, Cl or Br atom has its hydride's shift plus that lowering (an atom's from the DFT code's built-in PBE atom)."}, "check_against_measurements": "This reaction counts as unchecked, as the check had too few cases like it. On 25 measured binding enthalpies of neutral ligands (mostly CO on transition metals, and amines and ethers on group 13), ωB97M-V is off by a mean of 13 kJ/mol (12%), and misses the marks that were set beforehand.", "check_of_the_search": "Of 139 random reactions that were searched again, with 2.5 times the effort and other random starts, 0 of 263 species and 2 of 32 saddles came out over 4 kJ/mol lower. The largest fall in a barrier was 41 kJ/mol (13%). The reaction enthalpies moved by a mean of 0.1 kJ/mol (0.04%). That leaves out 1 whose repeat hadn't ended.", "products_less_reactants": {"enthalpy_at_298_K_kJ_per_mol": {"ωB97M-V": 60.7, "PBE0-D3(BJ)": 55.9, "r²SCAN-D4": 57.8, "ωB97M(2)": 62.2}, "agreement": "The 4 values agree on its sign. They span 6 kJ/mol, or 10% of ωB97M-V's.", "its_parts_kJ_per_mol": {"ωB97M-V electronic energy": 65.6, "spin–orbit shift": -0.2, "PBE0-D3(BJ) zero-point energy": -4.4, "heating to 298 K": -0.2}, "PBE0-D3(BJ)_entropy_at_298_K_J_per_mol_K": 188, "ωB97M-V_Gibbs_energy_at_1_bar_kJ_per_mol": {"298 K": 5, "500 K": -34, "700 K": -73}, "D3(BJ)_dispersion's_part_of_PBE0's_value_kJ_per_mol": 32.7}, "the_broken_bond_in_PBE0-D3(BJ)": {"ligand": "py", "distances_Å": {"Hf–N": 2.507}, "bond_order": 0.25, "relaxed_force_constant_N_per_m": 56, "ligand's_intrinsic_charge_e": 0.13, "ligand's_Bader_charge_e": 0.02, "electronic_energy_to_part_the_unrelaxed_fragments_kJ_per_mol": 93, "their_relaxation_afterwards_kJ_per_mol": {"the rest": -32, "the ligand": -1}}, "ceilings_on_the_rate": {"method": "A rough ceiling, as no path was searched: the equilibrium constant, times the rate at which the two products would rejoin if every collision of hard spheres 5 Å across did so, and at most kT/h. A barrier to rejoining, a change of spin or the need to line up makes the real rate lower, perhaps by powers of ten. It's the forward rate alone, in the high-pressure limit, so a small molecule at a reactor's pressure can be far slower, and a surface far faster. The rates aren't checked against measurements, and an error of 10 kJ/mol changes one 8-fold at 300 °C. The methods share their entropies, whose error can be tenfold too, and isn't in the spread.", "200 °C": {"log10_of_the_rate_per_s": {"ωB97M-V": 12.9, "PBE0-D3(BJ)": 13.0, "r²SCAN-D4": 13.0, "ωB97M(2)": 12.7}, "spread_across_methods_in_powers_of_ten": 0.3, "at the cap that kT/h sets": ["PBE0-D3(BJ)", "r²SCAN-D4"], "in_ωB97M-V": {"set_by": "the products' parting", "ΔH_kJ_per_mol": 58, "log10_of_the_prefactor_of_exp(−ΔH/RT)_per_s": 19.3}}, "300 °C": "In every method it's at the cap that kT/h sets, 10^13.1 per s, so the energies don't limit it.", "400 °C": "In every method it's at the cap that kT/h sets, 10^13.1 per s, so the energies don't limit it."}, "species": [{"species": "Hf(NMe2)4(py)", "name": "tetrakis(dimethylamido)(pyridine)hafnium", "formula": "C13H29HfN5", "spin": "singlet", "starts_relaxed": {"by the learned potential": 56, "by DFT, until clearly higher": 3}, "in_PBE0-D3(BJ)": {"bonds_to_the_centre": [{"ligand": "NMe2", "count": 2, "distances_Å": {"Hf–N": 2.068}, "bond_order": 0.88, "relaxed_force_constant_N_per_m": 258, "ligand's_intrinsic_charge_e": -0.39}, {"ligand": "NMe2", "count": 2, "distances_Å": {"Hf–N": 2.048}, "bond_order": 0.93, "relaxed_force_constant_N_per_m": 268, "ligand's_intrinsic_charge_e": -0.34}, {"ligand": "py", "count": 1, "distances_Å": {"Hf–N": 2.507}, "bond_order": 0.25, "relaxed_force_constant_N_per_m": 56, "ligand's_intrinsic_charge_e": 0.13}], "angles_degrees": {"N–Hf–N": [80, 83, 96, 99, 117, 120, 176]}, "centre's_charge_e": {"intrinsic": 1.36, "Bader": 2.49}, "dipole_moment_D": 5.09, "highest_filled_level_eV": -5.09, "orbital_gap_eV": 3.57, "zero_point_energy_kJ_per_mol": 1090.2, "entropy_at_298_K_J_per_mol_K": 725, "strongest_harmonic_infrared_bands_[cm⁻¹,km/mol]": [[990, 524], [1282, 201], [2939, 627], [2948, 465], [2975, 461]], "atoms_Å": "Hf 0.000 0.000 0.000; C -1.616 -2.695 -0.153; N -1.425 -1.420 0.481; C -2.209 -1.317 1.686; H -2.667 -2.868 -0.440; H -1.333 -3.530 0.506; H -1.017 -2.782 -1.063; H -2.015 -0.371 2.197; H -1.979 -2.125 2.398; H -3.290 -1.373 1.479; C 0.128 2.880 -1.086; N -0.659 1.899 -0.394; C -2.016 2.323 -0.198; H 1.162 2.541 -1.203; H 0.159 3.841 -0.549; H -0.263 3.091 -2.096; H -2.539 2.499 -1.154; H -2.586 1.567 0.350; H -2.078 3.259 0.377; C 3.032 0.040 -0.523; N 1.782 -0.592 -0.866; C 1.998 -1.764 -1.668; H 3.569 0.401 -1.415; H 2.867 0.895 0.137; H 3.712 -0.649 0.001; H 2.512 -1.536 -2.618; H 1.054 -2.252 -1.923; H 2.622 -2.509 -1.150; C 1.292 -0.672 2.638; N 0.693 0.407 1.894; C 0.687 1.624 2.655; H 1.296 -1.598 2.053; H 0.751 -0.880 3.575; H 2.337 -0.456 2.912; H 0.232 2.430 2.078; H 1.705 1.940 2.937; H 0.124 1.519 3.597; C -0.153 0.052 -3.369; C -0.682 0.247 -4.632; C -2.042 0.065 -4.820; C -2.819 -0.302 -3.733; C -2.206 -0.475 -2.506; N -0.896 -0.306 -2.321; H 0.902 0.188 -3.164; H -0.034 0.537 -5.448; H -2.489 0.209 -5.796; H -3.886 -0.452 -3.829; H -2.767 -0.754 -1.622"}}, {"species": "Hf(NMe2)4", "name": "tetrakis(dimethylamido)hafnium (TDMAH)", "formula": "C8H24HfN4", "spin": "singlet", "starts_relaxed": {"by the learned potential": 32, "by DFT, until clearly higher": 2}, "in_PBE0-D3(BJ)": {"bonds_to_the_centre": [{"ligand": "NMe2", "count": 4, "distances_Å": {"Hf–N": 2.037}, "bond_order": 0.95, "relaxed_force_constant_N_per_m": 295, "ligand's_intrinsic_charge_e": -0.35}], "angles_degrees": {"N–Hf–N": [109, 110]}, "centre's_charge_e": {"intrinsic": 1.38, "Bader": 2.45}, "dipole_moment_D": 0.01, "highest_filled_level_eV": -5.77, "orbital_gap_eV": 5.47, "zero_point_energy_kJ_per_mol": 851.6, "entropy_at_298_K_J_per_mol_K": 632, "strongest_harmonic_infrared_bands_[cm⁻¹,km/mol]": [[989, 544], [1214, 177], [1290, 211], [2962, 997], [2994, 418]], "atoms_Å": "Hf 0.000 0.000 0.000; C -2.978 0.730 -0.700; N -1.653 0.371 -1.131; C -1.562 0.243 -2.564; H -3.298 1.694 -1.122; H -3.725 -0.018 -1.006; H -3.022 0.812 0.388; H -2.258 -0.514 -2.956; H -0.553 -0.059 -2.868; H -1.789 1.190 -3.077; C 2.290 -1.946 -0.928; N 0.897 -1.706 -0.658; C 0.079 -2.859 -0.944; H 2.461 -2.215 -1.982; H 2.885 -1.056 -0.715; H 2.688 -2.770 -0.318; H -0.980 -2.644 -0.759; H 0.353 -3.722 -0.319; H 0.166 -3.176 -1.994; C 2.376 1.677 0.791; N 1.301 1.558 -0.163; C 1.300 2.635 -1.117; H 2.343 0.863 1.524; H 2.324 2.622 1.354; H 3.363 1.642 0.306; H 0.472 2.526 -1.822; H 1.192 3.615 -0.628; H 2.233 2.668 -1.699; C -0.897 0.944 2.714; N -0.543 -0.226 1.950; C -0.604 -1.430 2.736; H -0.818 1.850 2.104; H -1.929 0.893 3.092; H -0.238 1.082 3.585; H -0.325 -2.298 2.136; H 0.078 -1.389 3.599; H -1.614 -1.607 3.134"}}, {"species": "pyridine", "name": "pyridine", "formula": "C5H5N", "smiles": "c1ccncc1", "spin": "singlet"}], "run_times": ["search over shapes, conformers and spins, with the learned potential OrbMol-v2, 3 runs (11 to 48 atoms): 12 to 1,422 s each on 4 vCPUs (AMD EPYC).", "PBE0-D3(BJ) relaxations and vibrations, in the DFT code (48 atoms): 1,222 s on 32 vCPUs (AMD EPYC).", "single points in four functionals, with PBE0's charges and bond orders, in the DFT code (48 atoms): 458 s on 32 vCPUs (AMD EPYC).", "PBE0-D3(BJ) relaxations and vibrations, in the DFT code (37 atoms): 608 s on 16 vCPUs (AMD EPYC).", "single points in four functionals, with PBE0's charges and bond orders, in the DFT code (37 atoms): 178 s on 16 vCPUs (AMD EPYC).", "PBE0-D3(BJ) relaxations and vibrations, in the DFT code (11 atoms): 23 s on 4 vCPUs (AMD EPYC).", "single points in four functionals, with PBE0's charges and bond orders, in the DFT code (11 atoms): 44 s on 4 vCPUs (AMD EPYC).", "PBE0 single points without and with spin–orbit coupling, in the DFT code, 2 runs (37 to 48 atoms): 15 to 68 s each on 16 vCPUs (AMD EPYC).", "PBE0 single points without and with spin–orbit coupling, in the DFT code (11 atoms): 5 s on 4 vCPUs (AMD EPYC).", "PBE0-D3(BJ) single points of the two unrelaxed fragments, in the DFT code (37 atoms): 50 s on 16 vCPUs (AMD EPYC)."]}